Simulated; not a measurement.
{"material": "YH₂ on InGaAs₂(110)", "family": "metallic compounds on III–V and II–VI semiconductors", "design": {"semiconductor": "InGaAs2", "face": "(110)", "contact": "YH2"}, "name": "YH₂ on InGaAs₂(110)", "semiconductor": "InGaAs2", "semiconductor_face": "(110)", "contact": "YH2", "contact_structure": "relaxed from COD 9009050", "contact_space_group": "Fm-3m", "spin": "none, so any magnetic order is left out", "terminating_element": null, "segregated_element": null, "method": "Periodic cells of alternating semiconductor and contact, each with two interfaces and its own orientation of the contact, which takes the strain. The learned potential PET-MAD chose each cell's endings and arrangement. Our DFT code then relaxed all but the semiconductor's middle in r²SCAN (PAW, 480 eV). A barrier joins r²SCAN's Fermi level to the bulk's HSE06 band edges through the electrostatic potential in that middle, with spin–orbit coupling in the valence edge. It and the interface energy are means of the cell's two interfaces. The interface energy is against the bulk semiconductor and the strained contact, whose strain energy is the learned potential's, at the chemical potentials given, which are in the middle of any range that is left free, and against the pure element for any added atoms. That with no reservoir has each cell at the potentials that favour it least, of those that the two crystals allow with the difference between the two mixed elements held as given. A relaxation has settled once its forces are under 0.12 eV/Å and the next step promises under 0.03 eV, or once they are under 0.35 eV/Å and two steps have gained under 0.03 eV.", "check_against_measurements": {"summary": "This method failed its comparison with measurements on such contacts. Against 47 published barriers of cleanly laid contacts on III–V crystals, nearly all pure metals and two on an antimony-covered face, it was 0.30 eV off (root mean square), and 0.19 eV too low on average. The difference between two contacts on one crystal was 0.22 eV off, which is worse than the 0.17 eV of predicting none, though the difference between two semiconductors under one metal did beat that. These compounds, the ordered alloys and interface energies are unchecked. So these values are this method's, and aren't known to be a real contact's.", "properties": {}}, "notes": ["arsenic's chemical potential is against its layers as r²SCAN relaxed them, which lie much further apart than in grey arsenic", "every interface is clean and at 0 K; the search lets the outer 3 to 4 Å of each crystal mix, which for a reactive metal can take up most or all of the contact, as that may be only 11 Å thick", "the search is short and can miss the lowest arrangement, and the barriers have no image lowering or band bending", "the k-mesh is shifted to leave out the zone's centre, so states at a band's very edge aren't sampled; a negative barrier means that the Fermi level lies in the band, and its size is rough", "VASP supplied the band edges' small steps from the k-mesh to the true extrema, and the spin–orbit shift", "the two mixed elements' chemical potentials differ as the energies of formation of InAs and GaAs do, or as nearly as the contact allows", "InGaAs₂ is an ordered crystal, which stands for the alloy with equal parts"], "caution": "Some of these results are doubtful; see the notes after them.", "electron_barrier_eV": -0.12, "hole_barrier_eV": 0.64, "hse06_band_gap_eV": 0.52, "interface_energy_J_per_m2": 0.16, "interface_energy_with_no_reservoir_J_per_m2": 0.61, "values_are": "means over the cells", "cells_without_a_result": 0, "barrier_standard_error_eV": 0.14, "barrier_standard_error_is": "from the 0.14 eV by which such a contact's cells usually scatter", "chemical_potentials_against_the_elements_eV": {"In": -0.36, "Ga": -0.49, "As": -0.36, "Y": -1.22, "H": -0.61}, "cells": [{"contact_face": "(110)", "contact_strains_percent": [-1.4, -2.2], "area_angstrom2": 73.8, "formula": "H53As39Ga18In18Y29", "electron_barrier_eV": -0.12, "hole_barrier_eV": 0.64, "interface_energy_J_per_m2": 0.16, "rough_electron_barriers_at_the_semiconductors_upper_and_lower_faces_from_the_field_in_its_middle_eV": [-0.22, -0.02], "depth_of_the_deepest_atom_whose_bonding_differs_from_the_bulks_angstrom": 3.9, "k_mesh": [4, 4, 1], "largest_force_eV_per_angstrom": 0.05, "relaxation_settled": true, "thickest_mixed_layer_angstrom": 2.6, "contact_atoms": 82, "contact_atoms_over_3.6_angstrom_from_the_semiconductors": 42, "structure_from_the_learned_potential": {"lattice_angstrom": [[4.154, 5.92, 0.0], [-8.308, 5.92, 0.0], [1.275, -2.651, 39.328]], "species": ["H", "H", "H", "H", "Y", "Y", "H", "H", "H", "Y", "H", "H", "Y", "H", "H", "H", "H", "Y", "Y", "As", "Y", "As", "As", "Y", "As", "Ga", "Ga", "Y", "In", "As", "As", "In", "As", "In", "As", "Ga", "Ga", "Ga", "As", "As", "As", "In", "As", "In", "As", "In", "Ga", "As", "Ga", "As", "Ga", "As", "As", "In", "As", "In", "As", "In", "Ga", "As", "Ga", "As", "Ga", "As", "As", "In", "As", "In", "As", "In", "Ga", "As", "Ga", "As", "Ga", "As", "As", "As", "As", "In", "In", "In", "Ga", "Ga", "Ga", "As", "As", "As", "In", "As", "In", "As", "In", "As", "Ga", "Y", "As", "As", "Y", "H", "Y", "Y", "H", "H", "H", "H", "H", "H", "Y", "Y", "H", "Y", "Y", "H", "H", "H", "H", "H", "H", "H", "H", "Y", "Y", "Y", "Y", "H", "H", "H", "H", "H", "H", "H", "H", "Y", "Y", "Y", "Y", "H", "H", "H", "H", "H", "H", "H", "H", "Y", "Y", "Y", "Y", "H", "H", "H", "H", "H", "H", "H", "H"], "cartesian_positions_angstrom": [[2.593, 4.518, -16.09], [-1.274, 2.954, -15.643], [-7.459, 7.3, -15.717], [0.724, 5.754, -15.682], [-1.394, 9.51, -15.707], [2.839, 6.609, -15.642], [-5.485, 5.79, -15.593], [-3.338, 10.989, -15.776], [-1.284, 7.247, -15.545], [-3.489, 6.583, -15.5], [-3.361, 4.3, -15.47], [-3.378, 8.694, -15.676], [0.882, 3.528, -15.365], [1.159, 7.805, -14.726], [-5.208, 7.718, -14.21], [-0.432, 4.348, -13.845], [-0.21, 1.995, -14.007], [-0.138, 6.426, -13.77], [-6.89, 6.269, -13.754], [2.573, 5.12, -13.229], [-2.358, 3.508, -13.524], [-1.364, 9.693, -12.897], [-2.733, 6.258, -12.654], [-4.242, 8.756, -12.393], [-6.472, 7.348, -11.298], [-4.735, 5.565, -11.269], [-0.822, 7.563, -11.234], [2.257, 6.166, -10.62], [-2.006, 3.285, -9.987], [0.078, 4.82, -9.415], [-4.134, 10.356, -9.44], [-2.031, 8.763, -9.277], [-4.164, 4.555, -9.139], [-6.334, 8.892, -9.148], [2.112, 7.404, -7.551], [-4.231, 11.792, -7.299], [0.069, 5.959, -7.24], [-4.152, 5.988, -7.181], [-6.293, 7.215, -7.201], [-2.058, 7.254, -7.187], [-4.154, 4.557, -5.193], [-2.077, 8.88, -5.193], [-4.154, 10.478, -5.193], [-6.231, 8.88, -5.193], [0.0, 4.557, -5.193], [-2.077, 2.96, -5.193], [-4.154, 5.92, -3.116], [-2.077, 7.283, -3.116], [-8.308, 5.92, -3.116], [-6.231, 7.283, -3.116], [0.0, 5.92, -3.116], [2.077, 7.283, -3.116], [-4.154, 4.557, -1.038], [-2.077, 8.88, -1.038], [-4.154, 10.478, -1.038], [-6.231, 8.88, -1.038], [0.0, 4.557, -1.038], [-2.077, 2.96, -1.038], [-4.154, 5.92, 1.038], [-2.077, 7.283, 1.038], [-8.308, 5.92, 1.038], [-6.231, 7.283, 1.038], [0.0, 5.92, 1.038], [2.077, 7.283, 1.038], [-4.154, 4.557, 3.116], [-2.077, 8.88, 3.116], [-4.154, 10.478, 3.116], [-6.231, 8.88, 3.116], [0.0, 4.557, 3.116], [-2.077, 2.96, 3.116], [-4.154, 5.92, 5.193], [-2.077, 7.283, 5.193], [-8.308, 5.92, 5.193], [-6.231, 7.283, 5.193], [0.0, 5.92, 5.193], [2.077, 7.283, 5.193], [-4.141, 10.498, 7.26], [-0.019, 4.526, 7.258], [-4.159, 4.55, 7.297], [-6.216, 8.914, 7.225], [-2.081, 8.883, 7.261], [-2.101, 2.922, 7.306], [-4.106, 11.831, 9.337], [-0.011, 5.882, 9.316], [-4.195, 5.896, 9.387], [-6.221, 7.326, 9.304], [-2.089, 7.243, 9.324], [2.07, 7.238, 9.424], [-6.045, 9.033, 11.25], [-3.991, 10.608, 11.447], [-2.293, 3.03, 11.408], [-0.058, 4.518, 11.456], [-2.018, 8.706, 11.469], [-4.232, 4.743, 11.596], [-0.777, 6.372, 13.079], [-0.153, 0.738, 13.612], [-5.874, 7.832, 13.597], [1.314, 7.547, 13.717], [-1.097, 9.798, 14.348], [3.149, 4.88, 14.408], [1.116, 4.32, 14.348], [-3.281, 6.835, 14.348], [-3.199, 4.644, 14.419], [-3.12, 9.022, 14.509], [-0.416, 2.815, 14.65], [-7.107, 5.353, 14.75], [-1.482, 7.823, 15.013], [-4.728, 5.667, 15.446], [-2.046, 3.745, 15.945], [-4.225, 9.923, 16.102], [-4.219, 3.227, 16.24], [-0.066, 6.854, 16.236], [-6.273, 6.833, 16.261], [-0.086, 0.39, 16.182], [-0.121, 4.628, 16.229], [-2.208, 6.028, 16.261], [1.972, 3.153, 16.284], [-4.149, 7.689, 16.315], [1.802, 5.406, 16.37], [-2.146, 10.444, 16.416], [1.797, 7.757, 16.696], [-3.16, 6.841, 18.144], [1.009, 3.951, 18.074], [-1.079, 9.814, 18.166], [3.04, 6.843, 18.105], [-5.178, 10.543, 18.113], [-1.072, 7.597, 18.088], [-7.312, 7.604, 18.132], [-3.122, 4.593, 18.083], [-5.246, 6.129, 18.116], [-1.067, 3.175, 18.081], [-3.178, 9.073, 18.124], [0.918, 6.141, 18.198], [-2.118, 3.894, 19.988], [-6.288, 6.863, 20.004], [-0.042, 6.844, 19.987], [-4.209, 9.834, 19.948], [-4.198, 7.597, 19.997], [-0.037, 4.622, 19.972], [-2.108, 10.564, 19.99], [2.053, 7.6, 19.984], [-0.048, 9.076, 19.987], [-4.226, 12.062, 20.012], [-2.143, 6.115, 19.981], [-6.306, 9.093, 19.97], [3.082, 6.89, 21.881], [-1.102, 9.776, 21.844], [0.962, 3.877, 21.824], [-3.145, 6.89, 21.878], [-3.176, 4.644, 21.886], [-7.252, 7.578, 21.914], [-1.047, 7.569, 21.755], [-5.255, 10.558, 21.862], [0.996, 6.108, 21.871], [-3.215, 9.155, 21.765], [-1.137, 3.185, 21.93], [-5.243, 6.085, 21.876]]}, "structure_relaxed_in_r2scan": {"lattice_angstrom": [[4.154, 5.92, 0.0], [-8.308, 5.92, 0.0], [1.298, -2.681, 39.285]], "species": ["H", "H", "H", "H", "Y", "Y", "H", "H", "H", "Y", "H", "H", "Y", "H", "H", "H", "H", "Y", "Y", "As", "Y", "As", "As", "Y", "As", "Ga", "Ga", "Y", "In", "As", "As", "In", "As", "In", "As", "Ga", "Ga", "Ga", "As", "As", "As", "In", "As", "In", "As", "In", "Ga", "As", "Ga", "As", "Ga", "As", "As", "In", "As", "In", "As", "In", "Ga", "As", "Ga", "As", "Ga", "As", "As", "In", "As", "In", "As", "In", "Ga", "As", "Ga", "As", "Ga", "As", "As", "As", "As", "In", "In", "In", "Ga", "Ga", "Ga", "As", "As", "As", "In", "As", "In", "As", "In", "As", "Ga", "Y", "As", "As", "Y", "H", "Y", "Y", "H", "H", "H", "H", "H", "H", "Y", "Y", "H", "Y", "Y", "H", "H", "H", "H", "H", "H", "H", "H", "Y", "Y", "Y", "Y", "H", "H", "H", "H", "H", "H", "H", "H", "Y", "Y", "Y", "Y", "H", "H", "H", "H", "H", "H", "H", "H", "Y", "Y", "Y", "Y", "H", "H", "H", "H", "H", "H", "H", "H"], "cartesian_positions_angstrom": [[2.583, 4.526, -16.105], [-1.315, 2.966, -15.632], [-7.439, 7.343, -15.696], [0.751, 5.798, -15.691], [-1.413, 9.559, -15.748], [2.865, 6.599, -15.637], [-5.502, 5.83, -15.566], [-3.427, 11.066, -15.71], [-1.268, 7.314, -15.529], [-3.477, 6.615, -15.567], [-3.384, 4.276, -15.487], [-3.406, 8.743, -15.662], [0.825, 3.582, -15.42], [1.266, 7.704, -14.567], [-5.162, 7.742, -14.195], [-0.364, 4.327, -13.765], [-0.246, 2.026, -13.997], [-0.177, 6.411, -13.805], [-6.84, 6.302, -13.753], [2.567, 5.128, -13.214], [-2.305, 3.527, -13.605], [-1.316, 9.676, -12.922], [-2.789, 6.235, -12.69], [-4.198, 8.766, -12.372], [-6.462, 7.373, -11.286], [-4.766, 5.581, -11.256], [-0.934, 7.499, -11.287], [2.182, 6.141, -10.594], [-2.015, 3.249, -10.007], [0.053, 4.747, -9.373], [-4.143, 10.384, -9.416], [-2.062, 8.742, -9.303], [-4.179, 4.534, -9.166], [-6.309, 8.881, -9.127], [2.11, 7.417, -7.514], [-4.237, 11.801, -7.298], [0.082, 5.956, -7.246], [-4.144, 5.965, -7.203], [-6.278, 7.198, -7.186], [-2.054, 7.248, -7.189], [-4.154, 4.557, -5.193], [-2.077, 8.88, -5.193], [-4.154, 10.478, -5.193], [-6.231, 8.88, -5.193], [0.0, 4.557, -5.193], [-2.077, 2.96, -5.193], [-4.154, 5.92, -3.116], [-2.077, 7.283, -3.116], [-8.308, 5.92, -3.116], [-6.231, 7.283, -3.116], [0.0, 5.92, -3.116], [2.077, 7.283, -3.116], [-4.154, 4.557, -1.038], [-2.077, 8.88, -1.038], [-4.154, 10.478, -1.038], [-6.231, 8.88, -1.038], [0.0, 4.557, -1.038], [-2.077, 2.96, -1.038], [-4.154, 5.92, 1.038], [-2.077, 7.283, 1.038], [-8.308, 5.92, 1.038], [-6.231, 7.283, 1.038], [0.0, 5.92, 1.038], [2.077, 7.283, 1.038], [-4.154, 4.557, 3.116], [-2.077, 8.88, 3.116], [-4.154, 10.478, 3.116], [-6.231, 8.88, 3.116], [0.0, 4.557, 3.116], [-2.077, 2.96, 3.116], [-4.154, 5.92, 5.193], [-2.077, 7.283, 5.193], [-8.308, 5.92, 5.193], [-6.231, 7.283, 5.193], [0.0, 5.92, 5.193], [2.077, 7.283, 5.193], [-4.145, 10.509, 7.269], [-0.02, 4.535, 7.254], [-4.163, 4.554, 7.291], [-6.218, 8.909, 7.239], [-2.087, 8.881, 7.266], [-2.102, 2.922, 7.31], [-4.119, 11.835, 9.363], [-0.025, 5.887, 9.315], [-4.205, 5.889, 9.396], [-6.228, 7.331, 9.32], [-2.105, 7.247, 9.319], [2.057, 7.252, 9.425], [-6.068, 9.048, 11.278], [-4.003, 10.624, 11.476], [-2.292, 3.05, 11.428], [-0.064, 4.539, 11.442], [-2.043, 8.685, 11.498], [-4.247, 4.75, 11.608], [-0.785, 6.362, 13.089], [-0.174, 0.742, 13.703], [-5.904, 7.824, 13.61], [1.281, 7.558, 13.715], [-1.098, 9.781, 14.366], [3.153, 4.862, 14.425], [1.125, 4.318, 14.378], [-3.293, 6.825, 14.353], [-3.202, 4.636, 14.461], [-3.129, 9.008, 14.519], [-0.469, 2.86, 14.596], [-7.085, 5.305, 14.71], [-1.491, 7.815, 15.044], [-4.776, 5.694, 15.352], [-2.039, 3.763, 15.974], [-4.191, 9.908, 16.126], [-4.213, 3.215, 16.259], [-0.049, 6.86, 16.259], [-6.252, 6.83, 16.292], [-0.066, 0.435, 16.113], [-0.092, 4.622, 16.216], [-2.216, 6.036, 16.246], [1.953, 3.168, 16.243], [-4.126, 7.665, 16.291], [1.838, 5.422, 16.353], [-2.083, 10.37, 16.354], [1.83, 7.747, 16.666], [-3.152, 6.828, 18.169], [1.02, 3.965, 18.07], [-1.087, 9.825, 18.181], [3.069, 6.828, 18.076], [-5.196, 10.542, 18.105], [-1.054, 7.597, 18.08], [-7.306, 7.635, 18.094], [-3.114, 4.575, 18.044], [-5.231, 6.118, 18.092], [-1.062, 3.17, 18.053], [-3.179, 9.066, 18.062], [0.924, 6.163, 18.187], [-2.099, 3.898, 19.985], [-6.277, 6.845, 19.958], [-0.033, 6.838, 19.987], [-4.192, 9.845, 19.892], [-4.2, 7.62, 19.977], [0.0, 4.624, 19.952], [-2.107, 10.55, 19.992], [2.065, 7.586, 19.949], [-0.022, 9.059, 19.953], [-4.223, 12.068, 19.984], [-2.128, 6.106, 19.955], [-6.287, 9.084, 19.97], [3.118, 6.912, 21.847], [-1.094, 9.782, 21.788], [0.96, 3.87, 21.812], [-3.122, 6.881, 21.803], [-3.174, 4.642, 21.872], [-7.19, 7.554, 21.907], [-1.05, 7.589, 21.729], [-5.225, 10.557, 21.833], [1.036, 6.094, 21.834], [-3.212, 9.144, 21.728], [-1.123, 3.185, 21.885], [-5.231, 6.083, 21.862]]}}], "notes_on_the_results": {"notes": ["in cell 1 the two interfaces together are rich in the semiconductor's anions, as the search could choose among a face's endings and add atoms; a real contact with fewer to draw on could have another barrier", "at electron barriers under 0.17 eV the Fermi level is inside r²SCAN's own conduction band, whose electrons may hold the barrier up", "in its cell the two crystals have mixed, so the interface isn't abrupt: the barrier there is that of the mixed layer found, and not of the contact's own crystal and face, and the interface energy includes the heat of that reaction, as far as this thin cell and short search let it go", "the search could add or remove atoms at the chemical potentials given, as if from a reservoir, and the interface energy includes what that gained; had the two crystals been their only source, with pure elements left over or the alloy's proportions shifted, the same cells would give 0.61 J/m², or less if those elements reacted in turn", "the calculated gap is 0.2 to 0.4 eV narrower than the measured one"]}, "run_times": ["structure search with the learned potential PET-MAD (157 atoms): 1,161 s on 16 vCPUs (AMD EPYC).", "r²SCAN relaxation in our DFT code (157 atoms): 539 s on 16 vCPUs (Intel Xeon).", "r²SCAN single point in our DFT code (157 atoms): 653 s on 16 vCPUs (AMD EPYC)."]}